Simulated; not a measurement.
{"formula": "Na3ZrV2S6", "space_group": "C2/m", "property": "altermagnetism and spin splitting", "method": {"name": "r²SCAN", "program": "dft", "known_error": "Its classing of a given order agreed with a second analysis for all 137 antiferromagnets in our tests, so it is as sure as the calculated order and structure."}, "notes": ["These values belong to the calculated collinear order, which may well not be the real one, and another order would have others.", "The remaining notes are on the crystal's structure and ground state.", "r²SCAN can choose the wrong magnetic order, or give one to a crystal that really has none."], "caution": "The crystal's structure or ground state is in some doubt; see the notes after the results.", "structure": {"cell": {"a": 6.251, "b": 10.97, "c": 6.938, "beta": 107.66}, "sites": [["Na", "2a", 0, 0, 0], ["Na", "4g", 0, 0.3361, 0], ["Zr", "2d", 0, 0.5, 0.5], ["V", "4h", 0, 0.1722, 0.5], ["S", "4i", 0.2277, 0, 0.7099], ["S", "8j", 0.2436, 0.3305, 0.7158]], "relaxed_in": "r²SCAN", "starting_structure": "a calculated one from the Alexandria database"}, "values": {"is_altermagnet": false, "largest_spin_moment_within_a_sphere_μB": 2.01}, "ground_state": {"method": "r²SCAN", "program": "dft", "energy_above_hull_meV_per_atom": 0, "magnetic_order": "antiferromagnetic"}, "notes_on_the_results": {"notes": ["In the calculated order, spins are opposed in half of the V–V pairs at 3.56 Å and in none at 3.78 Å. The real crystal's pattern can be another.", "It isn't an altermagnet, since a translation takes one spin's atoms to the other's, which makes the two spins' bands the same at every k-point. None of the orders that were searched is one.", "The remaining notes are on the crystal's structure and ground state.", "In its magnetic order, a distortion strains the crystal by up to 0.8% and shifts atoms by up to 0.08 Å, which is averaged out in the structure that is given.", "Without a U, the gap in r²SCAN of a compound with moments on an open d shell can be several times too narrow."]}}